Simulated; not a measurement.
{"formula": "Sr4Ir6O19", "space_group": "I23", "property": "altermagnetism and spin splitting", "method": {"name": "r²SCAN", "program": "dft", "known_error": "Its classing of a given order agreed with a second analysis for all 137 antiferromagnets in our tests, so it is as sure as the calculated order and structure."}, "notes": ["These values belong to the calculated collinear order, which may well not be the real one, and another order would have others.", "The values leave out spin–orbit coupling.", "The remaining notes are on the crystal's structure and ground state.", "Without a U, r²SCAN can turn an insulating oxide or halide with moments into a metal.", "The magnetic orders were compared without spin–orbit coupling, which is strong on Ir, and can change which is lowest.", "r²SCAN can give a metal moments that are too large, or that the real one lacks, and can choose the wrong order."], "caution": "The crystal's structure or ground state is in some doubt; see the notes after the results.", "structure": {"cell": {"a": 9.273}, "sites": [["Sr", "8c", 0.1488, 0.1488, 0.1488], ["Ir", "12e", 0.1613, 0.5, 0], ["O", "2a", 0, 0, 0], ["O", "12d", 0.3595, 0, 0], ["O", "24f", -0.0038, 0.2918, 0.3396]], "relaxed_in": "r²SCAN", "starting_structure": "a calculated one from the Alexandria database"}, "values": {"is_altermagnet": false, "largest_spin_moment_within_a_sphere_μB": 0.51}, "ground_state": {"method": "r²SCAN", "program": "dft", "energy_above_hull_meV_per_atom": 0, "magnetic_order": "antiferromagnetic"}, "notes_on_the_results": {"notes": ["In the calculated order, spins are parallel out to 2.99 Å, and opposed in all of the Ir–Ir pairs at 3.48 Å. The real crystal's pattern can be another.", "It isn't an altermagnet, since a translation takes one spin's atoms to the other's, which makes the two spins' bands the same at every k-point. None of the orders that were searched is one.", "The remaining notes are on the crystal's structure and ground state.", "Spin–orbit coupling takes the ground state's density of states at the Fermi level from 0.20 to 0.41 per eV per atom.", "By the formula's charges, its Ir has four 5d electrons, and in an octahedron spin–orbit coupling usually leaves such an ion with no moment (J = 0). So the real crystal may well have no moments on Ir, and no order of them. In our tests K₂OsBr₆ and Ba₂YIrO₆ kept their moments even with the coupling, though both are really non-magnetic (Warzanowski et al., doi:10.1103/PhysRevB.108.125120, 2023; and Hammerath et al., arXiv:1707.06027, 2017)."]}}